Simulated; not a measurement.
{"formula": "TbFe(CN)6·4H2O", "space_group": "Cmcm", "property": "electric field gradients and quadrupole couplings", "method": {"name": "r²SCAN+rVV10", "program": "our DFT code", "known_error": "In our tests on 74 crystals, none a known magnet or with a U, 83 quadrupole couplings lay typically 10% from the measured ones, but small ones can be far off, and in four salts with nearly degenerate d orbitals Fe's Mössbauer splittings were mostly 1.6 to 3 times too large."}, "notes": ["The gradients are for atoms at rest. Vzz is the tensor's principal value of largest size. A coupling is the size of eQVzz/h, for the isotope's tabulated quadrupole moment Q (Stone, IAEA, INDC(NDS)-0833, 2021). A site's number counts its element's sites in the structure's order.", "The gradients are those of the magnetic state, whose order, uneven filling of the orbitals or slight distortion can give a site a gradient or an asymmetry that the structure's symmetry forbids. Where it makes a site's atoms differ, the largest is given. An NQR line leaves out the hyperfine field of that order, which would split it.", "Our tests had no ²H, and no ¹⁴N in a molecule. Where water or a CH₃, NH₃ or NH₄ group turns, a measured coupling is an average, and can be far smaller.", "Any hyperfine field from the 4f moments of Tb is left out.", "The remaining notes are on the crystal's structure and ground state.", "Tb is calculated as trivalent, with its 4f electrons held in the core, so their moment and levels are left out. Its PAW file is pslibrary's, regenerated with an added f projector that was set by agreement with VASP.", "Tb's filled 4f level can really lie above the anions' bands, and narrow the gap greatly.", "Without a U, the gap in r²SCAN+rVV10 of a compound with moments on an open d shell can be several times too narrow.", "r²SCAN+rVV10 can choose the wrong magnetic order, or give one to a crystal that really has none."], "caution": "Some of these results are doubtful; see the notes after them.", "structure": {"cell": {"a": 7.35, "b": 12.605, "c": 13.34}, "sites": [["Tb", "4c", 0, 0.3208, 0.25], ["Fe", "4a", 0, 0, 0], ["C", "8f", 0, 0.1387, 0.0544], ["C", "16h", 0.186, 0.0461, 0.589], ["O", "8f", 0, 0.3466, 0.6028], ["O", "8g", 0.2466, 0.7094, 0.25], ["N", "8f", 0, 0.2233, 0.0893], ["N", "16h", 0.1988, 0.4244, 0.1415], ["H", "8f", 0, 0.3158, 0.5358], ["H", "8f", 0, 0.4228, 0.5943], ["H", "16h", 0.1731, 0.3079, 0.691]], "relaxed_in": "r²SCAN+rVV10", "starting_structure": "a calculated one from the Open Quantum Materials Database"}, "values": {"sites": {"Tb": {"Vzz_1e21_V_per_m2": null}, "Fe": {"Vzz_1e21_V_per_m2": 11.0, "asymmetry": 0.92}, "C1": {"Vzz_1e21_V_per_m2": -6.11, "asymmetry": 0.12}, "C2": {"Vzz_1e21_V_per_m2": -5.77, "asymmetry": 0.07}, "O1": {"Vzz_1e21_V_per_m2": -14.6, "asymmetry": 0.77, "isotope": "17O", "quadrupole_coupling_size_MHz": 9.05, "highest_NQR_line_MHz": 2.48}, "O2": {"Vzz_1e21_V_per_m2": -13.8, "asymmetry": 0.72, "isotope": "17O", "quadrupole_coupling_size_MHz": 8.56, "highest_NQR_line_MHz": 2.37}, "N1": {"Vzz_1e21_V_per_m2": -6.09, "asymmetry": 0.11, "Vzz_axis": "towards a neighbouring C", "isotope": "14N", "quadrupole_coupling_size_MHz": 3.01, "highest_NQR_line_MHz": 2.34}, "N2": {"Vzz_1e21_V_per_m2": -6.34, "asymmetry": 0.25, "Vzz_axis": "towards a neighbouring C", "isotope": "14N", "quadrupole_coupling_size_MHz": 3.13, "highest_NQR_line_MHz": 2.54}, "H1": {"Vzz_1e21_V_per_m2": 3.82, "asymmetry": 0.12, "isotope": "2H", "quadrupole_coupling_size_MHz": 0.264, "highest_NQR_line_MHz": 0.206}, "H2": {"Vzz_1e21_V_per_m2": 4.16, "asymmetry": 0.12, "isotope": "2H", "quadrupole_coupling_size_MHz": 0.287, "highest_NQR_line_MHz": 0.224}, "H3": {"Vzz_1e21_V_per_m2": 3.45, "asymmetry": 0.14, "isotope": "2H", "quadrupole_coupling_size_MHz": 0.238, "highest_NQR_line_MHz": 0.187}}}, "ground_state": {"method": "r²SCAN+rVV10", "program": "our DFT code", "energy_above_hull_meV_per_atom": 261, "magnetic_order_without_4f_moments": "antiferromagnetic", "kind_of_order_is_decided_in_this_method": false}, "notes_on_the_results": {"notes": ["In 10²¹ V/m², Vzz comes out as +7.8 (asymmetry 0.95) at Tb. That isn't given as a value, since the 4f electrons are frozen as a round shell, which leaves out their own gradient.", "By Löwdin's projections, N1's p orbital along the axis of Vzz holds 1.44 electrons, and the two across it 1.21 each on average; N2's p orbital along the axis of Vzz holds 1.44 electrons, and the two across it 1.19 each on average. These counts move charge from anions to cations, so they compare only between sites with like neighbours, and to about 0.03 electron. In our tests such counts followed large changes of a gradient, but not always those of about 10%.", "Where the asymmetry is near 1, Vzz's sign and axis say little.", "The remaining notes are on the crystal's structure and ground state.", "The magnetic order is undecided, since the lowest states are too close to rank with confidence.", "The gap depends on the order: in r²SCAN+rVV10 and on the same k-points, another state, with a net moment of 1.0 μB per formula unit, has a gap that is 0.12 eV narrower."]}, "run_times": {"this_property": ["Our DFT code, r²SCAN+rVV10 single point with electric field gradients (52 atoms, 75 k-points, spin-polarised): 1.9 min on 16 vCPUs (AMD EPYC).", "Our DFT code, r²SCAN+rVV10 single point (52 atoms, 75 k-points, spin-polarised): 2.0 min on 16 vCPUs (AMD EPYC).", "Together these used 62 vCPU-minutes."]}}